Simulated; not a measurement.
{"material": "amorphous In₂Ti₂O₇ on GaN", "family": "amorphous insulators on GaN and silicon carbide", "design": {"channel": "GaN", "host": "Ti", "guest": "In", "share": 0.5, "nitrogen": 0}, "what": "one cell of amorphous In₂Ti₂O₇", "formula": "In20Ti20O70", "method": "Quenched from the melt with the learned potential PET-MAD, which also gave the vibrations, and relaxed with its cell in r²SCAN (our DFT code). The gap with vibrations is from one snapshot, so its difference from the gap at rest is noisy. A gap is at Γ. It passes over one filled level for every 20 anions, and up to as many empty ones that are spread over fewer than ten atoms. The optical permittivity is from r²SCAN in VASP.", "check_against_measurements": {"summary": "Barriers for holes were compared with 18 photoemission values from three groups, mostly of simple oxides on GaN. A change of insulator within one group's values was 0.63 eV off, against 1.03 eV for predicting no change, but among the metal oxides alone it was hardly better than predicting no change. Barriers for electrons failed the same check (1.6 eV off, no better than no change), and oxynitrides, the interface's own dipole and the other properties are unchecked.", "properties": {"barrier for holes": {"bar": "missed, with an error in a change of 0.63 eV, where 0.5 was allowed and predicting no change gives 1.03", "least_change_taken_as_resolved": "0.65 eV"}}, "failed": {"barrier for electrons": "an error in a change of 1.63 eV, against a bar of 0.50 and 1.60 for predicting no change"}}, "known_limit": "Against 12 measured cases on GaN and SiC, ten of this method's conduction edges were within about 0.8 eV, as often high as low. MgO's was about 3 eV too low, and that of an oxide of Al and Ti 1.5 eV too high. So a change in the barrier for electrons between insulators was no better than predicting none.", "caveats": ["By our own rule, a cell is partly crystallised if its cations' strongest Bragg peak is over half a perfect crystal's. Glassy ones have 0.15 to 0.4 of it, and some lie between.", "The hybrid's gaps of these glasses can miss those of real films by about 2 eV either way. Silica's is 9.9 eV against a measured 8.9 (Afanas'ev and Stesmans, 2000), and MgO's barriers on GaN are 2.3 eV for holes and 0.1 for electrons, against a measured 1.2 and 2.8 (Supardan and colleagues, 2019)."], "quench_ps": 15.0, "partly_crystallised": false, "density_g_cm3": 5.089, "optical_permittivity_zz": 4.527, "gap_ev": {"r2scan": 2.835, "hse06": 3.865, "dielectric_dependent_pbe0": 4.337, "dielectric_dependent_pbe0_with_vibrations": 4.225}, "cations": {"In": {"anions_around": 5.3, "median_bond_angstrom": 2.135}, "Ti": {"anions_around": 5.35, "median_bond_angstrom": 1.914}}, "largest_force_left_ev_angstrom": 0.042, "structure_from_learned_potential": {"lattice_angstrom": [[11.243, 0.0, 0.0], [0.0, 11.243, 0.0], [0.0, 0.0, 11.243]], "sites_fractional": [["In", 0.7879, 0.1935, 0.1864], ["O", 0.7754, 0.3333, 0.0366], ["O", 0.2107, 0.0644, 0.1196], ["In", 0.6327, 0.4515, 0.6091], ["O", 0.2493, 0.7983, 0.1388], ["O", 0.6201, 0.4104, 0.2167], ["O", 0.7769, 0.0279, 0.2778], ["Ti", 0.5833, 0.5647, 0.1612], ["O", 0.4897, 0.9651, 0.1895], ["O", 0.7331, 0.8092, 0.3383], ["O", 0.3217, 0.625, 0.4184], ["O", 0.1794, 0.8647, 0.8825], ["O", 0.6445, 0.1391, 0.0769], ["O", 0.8296, 0.156, 0.8237], ["Ti", 0.3003, 0.2562, 0.4388], ["In", 0.8803, 0.701, 0.2749], ["Ti", 0.8533, 0.4718, 0.0733], ["O", 0.1336, 0.6306, 0.9345], ["In", 0.5796, 0.7892, 0.6857], ["Ti", 0.7394, 0.4452, 0.3269], ["O", 0.4221, 0.6772, 0.9465], ["In", 0.4035, 0.9731, 0.481], ["In", 0.1786, 0.9184, 0.255], ["O", 0.9923, 0.5015, 0.1518], ["Ti", 0.4646, 0.1308, 0.2127], ["O", 0.584, 0.0254, 0.4553], ["O", 0.4016, 0.3454, 0.7372], ["O", 0.235, 0.8949, 0.4359], ["O", 0.5459, 0.1899, 0.8603], ["Ti", 0.1189, 0.2863, 0.6329], ["Ti", 0.1044, 0.1779, 0.1992], ["O", 0.2516, 0.3722, 0.555], ["O", 0.0368, 0.4261, 0.6178], ["O", 0.0704, 0.9323, 0.6609], ["In", 0.4249, 0.7989, 0.0878], ["In", 0.0723, 0.0343, 0.5001], ["O", 0.3874, 0.9352, 0.9659], ["Ti", 0.0939, 0.434, 0.2719], ["O", 0.1277, 0.285, 0.7949], ["O", 0.4595, 0.5887, 0.732], ["O", 0.0674, 0.0583, 0.9081], ["Ti", 0.0454, 0.9274, 0.8143], ["In", 0.5827, 0.3085, 0.0117], ["O", 0.3036, 0.0928, 0.846], ["O", 0.8786, 0.6211, 0.6786], ["In", 0.1484, 0.4555, 0.8754], ["In", 0.9768, 0.2209, 0.9211], ["Ti", 0.4204, 0.5185, 0.3672], ["Ti", 0.4239, 0.968, 0.8015], ["O", 0.9646, 0.4069, 0.9148], ["In", 0.8326, 0.4882, 0.7981], ["O", 0.6463, 0.4599, 0.7961], ["O", 0.744, 0.9241, 0.0147], ["Ti", 0.5496, 0.5895, 0.8672], ["Ti", 0.2366, 0.0131, 0.9612], ["In", 0.8983, 0.8043, 0.626], ["O", 0.586, 0.1933, 0.2961], ["Ti", 0.7607, 0.9791, 0.4394], ["O", 0.904, 0.8454, 0.8152], ["O", 0.9298, 0.7549, 0.101], ["O", 0.5866, 0.9509, 0.7979], ["O", 0.7667, 0.5688, 0.1874], ["O", 0.0286, 0.6942, 0.5491], ["O", 0.353, 0.114, 0.3336], ["O", 0.4478, 0.2302, 0.5124], ["O", 0.8176, 0.4047, 0.6296], ["O", 0.4995, 0.8055, 0.496], ["O", 0.0635, 0.758, 0.2878], ["O", 0.5797, 0.5982, 0.3481], ["O", 0.1728, 0.3126, 0.1279], ["O", 0.7232, 0.8537, 0.5722], ["O", 0.8517, 0.3455, 0.2736], ["Ti", 0.3547, 0.4731, 0.653], ["O", 0.3871, 0.8274, 0.733], ["O", 0.6541, 0.7116, 0.8424], ["Ti", 0.6033, 0.1946, 0.4609], ["Ti", 0.4819, 0.208, 0.7095], ["O", 0.8222, 0.5811, 0.9573], ["O", 0.3054, 0.4394, 0.9767], ["O", 0.8319, 0.5702, 0.4158], ["O", 0.2089, 0.1559, 0.5371], ["O", 0.7702, 0.1356, 0.4902], ["O", 0.0715, 0.0536, 0.3122], ["O", 0.2303, 0.5539, 0.7285], ["O", 0.4243, 0.5419, 0.1907], ["O", 0.4247, 0.0574, 0.6557], ["O", 0.966, 0.1806, 0.1101], ["O", 0.4239, 0.2613, 0.1128], ["In", 0.6883, 0.0637, 0.9069], ["In", 0.8209, 0.22, 0.6475], ["O", 0.627, 0.2388, 0.6417], ["O", 0.5938, 0.7361, 0.1314], ["O", 0.5713, 0.4959, 0.0088], ["O", 0.4645, 0.4746, 0.5261], ["In", 0.1638, 0.7021, 0.4328], ["O", 0.6497, 0.6369, 0.5821], ["In", 0.6684, 0.9101, 0.181], ["In", 0.1056, 0.6721, 0.1101], ["Ti", 0.9489, 0.5407, 0.5461], ["In", 0.2782, 0.7029, 0.8343], ["O", 0.9134, 0.9344, 0.4816], ["O", 0.0632, 0.5225, 0.4003], ["O", 0.995, 0.1805, 0.6032], ["O", 0.6677, 0.3591, 0.4462], ["In", 0.8092, 0.7647, 0.956], ["O", 0.3448, 0.374, 0.3263], ["O", 0.2062, 0.5273, 0.2008], ["Ti", 0.315, 0.4057, 0.1264], ["Ti", 0.628, 0.722, 0.4492], ["O", 0.1203, 0.2785, 0.3378]]}, "structure_after_r2scan": {"lattice_angstrom": [[11.401, -0.148, -0.009], [-0.148, 11.087, -0.152], [-0.009, -0.152, 11.295]], "sites_fractional": [["In", 0.7887, 0.1926, 0.1839], ["O", 0.7784, 0.3334, 0.0314], ["O", 0.2131, 0.0618, 0.122], ["In", 0.6372, 0.4518, 0.6058], ["O", 0.2543, 0.7915, 0.1451], ["O", 0.6237, 0.4062, 0.209], ["O", 0.7728, 0.0305, 0.2783], ["Ti", 0.5802, 0.5656, 0.1635], ["O", 0.4864, 0.9625, 0.1876], ["O", 0.7295, 0.8109, 0.3383], ["O", 0.3193, 0.6186, 0.4226], ["O", 0.1745, 0.8693, 0.8789], ["O", 0.6444, 0.1378, 0.0781], ["O", 0.8315, 0.1506, 0.8204], ["Ti", 0.3133, 0.2526, 0.4493], ["In", 0.8821, 0.7105, 0.2767], ["Ti", 0.848, 0.4779, 0.0725], ["O", 0.1381, 0.6322, 0.9389], ["In", 0.5763, 0.7839, 0.6894], ["Ti", 0.7383, 0.4483, 0.3245], ["O", 0.4244, 0.676, 0.9414], ["In", 0.4067, 0.9649, 0.4886], ["In", 0.1956, 0.9214, 0.2596], ["O", 0.9886, 0.5064, 0.1487], ["Ti", 0.4541, 0.127, 0.2164], ["O", 0.5843, 0.0206, 0.4539], ["O", 0.4155, 0.3542, 0.739], ["O", 0.2408, 0.8881, 0.439], ["O", 0.5505, 0.1913, 0.8624], ["Ti", 0.1188, 0.2918, 0.6297], ["Ti", 0.0936, 0.1707, 0.1975], ["O", 0.2582, 0.3723, 0.5609], ["O", 0.0412, 0.4334, 0.618], ["O", 0.0653, 0.9377, 0.6567], ["In", 0.423, 0.7986, 0.0845], ["In", 0.067, 0.0346, 0.4955], ["O", 0.3803, 0.9334, 0.9653], ["Ti", 0.082, 0.4312, 0.267], ["O", 0.1293, 0.2866, 0.7888], ["O", 0.4721, 0.5988, 0.7257], ["O", 0.0725, 0.0674, 0.9076], ["Ti", 0.0456, 0.9344, 0.8108], ["In", 0.5815, 0.3077, 0.0247], ["O", 0.3093, 0.0987, 0.8502], ["O", 0.8812, 0.6243, 0.6778], ["In", 0.1508, 0.4567, 0.8743], ["In", 0.974, 0.2233, 0.9225], ["Ti", 0.4176, 0.5143, 0.3695], ["Ti", 0.4234, 0.9711, 0.8055], ["O", 0.9658, 0.4094, 0.9099], ["In", 0.8367, 0.4902, 0.7958], ["O", 0.651, 0.4655, 0.7911], ["O", 0.7413, 0.9255, 0.0161], ["Ti", 0.5562, 0.5902, 0.8671], ["Ti", 0.2363, 0.0189, 0.9606], ["In", 0.895, 0.8065, 0.6241], ["O", 0.5761, 0.1897, 0.2981], ["Ti", 0.7594, 0.9765, 0.439], ["O", 0.9041, 0.8519, 0.815], ["O", 0.9326, 0.7603, 0.1035], ["O", 0.5832, 0.9485, 0.8011], ["O", 0.7637, 0.5752, 0.1874], ["O", 0.0261, 0.6971, 0.5457], ["O", 0.349, 0.1023, 0.3399], ["O", 0.4544, 0.2269, 0.5178], ["O", 0.8216, 0.4059, 0.6246], ["O", 0.4993, 0.7985, 0.5031], ["O", 0.0666, 0.7567, 0.2892], ["O", 0.5784, 0.5951, 0.3472], ["O", 0.1659, 0.3026, 0.1232], ["O", 0.7215, 0.8582, 0.5733], ["O", 0.8497, 0.3511, 0.2701], ["Ti", 0.3641, 0.4786, 0.6556], ["O", 0.3819, 0.8302, 0.7321], ["O", 0.658, 0.7154, 0.8467], ["Ti", 0.6076, 0.1909, 0.46], ["Ti", 0.4893, 0.2117, 0.7137], ["O", 0.8235, 0.5842, 0.9555], ["O", 0.3019, 0.4328, 0.9788], ["O", 0.8324, 0.5746, 0.4125], ["O", 0.2048, 0.1584, 0.5311], ["O", 0.7696, 0.1381, 0.4874], ["O", 0.0728, 0.0438, 0.3091], ["O", 0.2407, 0.5543, 0.7333], ["O", 0.4246, 0.5289, 0.1936], ["O", 0.4269, 0.0588, 0.6594], ["O", 0.9578, 0.1716, 0.1061], ["O", 0.4198, 0.2561, 0.1152], ["In", 0.6896, 0.0643, 0.9075], ["In", 0.8242, 0.2195, 0.6477], ["O", 0.6321, 0.2386, 0.6414], ["O", 0.5866, 0.7352, 0.135], ["O", 0.5734, 0.4974, 0.0076], ["O", 0.468, 0.4728, 0.5233], ["In", 0.1634, 0.6981, 0.4316], ["O", 0.6567, 0.6377, 0.5795], ["In", 0.664, 0.9116, 0.1808], ["In", 0.1044, 0.6722, 0.1138], ["Ti", 0.9487, 0.5406, 0.5447], ["In", 0.2777, 0.7104, 0.8391], ["O", 0.9091, 0.9317, 0.4771], ["O", 0.0596, 0.5201, 0.3995], ["O", 0.9941, 0.1828, 0.5986], ["O", 0.6679, 0.3592, 0.4416], ["In", 0.8173, 0.7704, 0.958], ["O", 0.3394, 0.3637, 0.3302], ["O", 0.2031, 0.5194, 0.2026], ["Ti", 0.3075, 0.3975, 0.126], ["Ti", 0.6293, 0.7231, 0.4513], ["O", 0.0875, 0.276, 0.3274]]}, "run_times": ["r²SCAN and HSE06 on the channel's crystal in our DFT code (4 atoms): 11 s on 16 vCPUs (Intel Xeon).", "melt, quench and vibrations of the glass with PET-MAD, 6 runs (110 atoms): 2,303 to 4,123 s each on 4 vCPUs (AMD EPYC).", "r²SCAN relaxation of the glass in our DFT code, 6 runs (110 atoms): 194 to 642 s each on 16 vCPUs (AMD EPYC).", "levels of the glass in our DFT code, once with HSE06 and twice with dielectric-dependent PBE0, 6 runs (110 atoms): 297 to 494 s each on 16 vCPUs (AMD EPYC).", "melt and quench of the insulator on the channel with PET-MAD, 10 runs (287 atoms): 981 to 1,920 s each on 16 vCPUs (AMD EPYC, Intel Xeon).", "r²SCAN relaxation of the stack in our DFT code, 10 runs (377 atoms): 489 to 1,010 s each on 16 vCPUs (Intel Xeon)."]}